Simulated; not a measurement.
{"formula": "Ho4RhIn", "space_group": "F-43m", "property": "Bader charges", "method": {"name": "r²SCAN, with Bader's analysis of the density", "program": "our DFT code", "known_error": "In our tests on ten compounds of lanthanides with 4f in the core, our DFT code's charge on the lanthanide was 0.03 to 0.08 e higher than VASP's, and no other element's differed by more."}, "notes": ["Sites are numbered by element in the order of the structure's list, and are given only where an element's atoms differ by 0.05 e or more.", "A Bader charge is not an oxidation state: in a salt it's usually smaller, and in an alloy it also counts how the atoms share the space.", "Our own script averages the atoms' charges, and gives any maximum of the density on a bond between two like atoms of a non-metal or metalloid to those atoms.", "Electrons between the atoms, as in an electride, count as an atom's unless the density has a maximum there.", "The remaining notes are on the crystal's structure and ground state.", "Ho is calculated as trivalent, with its 4f electrons held in the core, so their moment and levels are left out. Its PAW file is pslibrary's, regenerated with an added f projector that was set by agreement with VASP."], "structure": {"cell": {"a": 13.512}, "sites": [["Ho", "16e", 0.0992, 0.0992, 0.0992], ["Ho", "24f", 0.3115, 0, 0], ["Ho", "24g", 0.5606, 0.25, 0.25], ["Rh", "16e", 0.8922, 0.8922, 0.8922], ["In", "16e", 0.3329, 0.3329, 0.3329]], "relaxed_in": "r²SCAN", "starting_structure": "a calculated one from the Materials Project"}, "values": {"mean_charges_e": {"Ho": 1.01, "Rh": -2.46, "In": -1.53}, "charges_of_unlike_sites_e": {"Ho1": 1.24, "Ho2": 0.78, "Ho3": 1.08}, "mean_basin_volumes_Å3": {"Ho": 22.0, "Rh": 31.8, "In": 34.1}, "electrons_outside_the_atoms_per_formula_unit": null}, "ground_state": {"method": "r²SCAN", "program": "our DFT code", "energy_above_hull_meV_per_atom": 0, "magnetic_order_without_4f_moments": "none"}, "notes_on_the_results": {"notes": ["The density has maxima away from the nuclei, whose electrons belong to no atom.", "Some maxima of the density away from the nuclei are so faint that a small change of the density could remove them, so we give no value for the electrons outside the atoms. Summed over a formula unit's atoms, the charges equal the number of those electrons, so the mean charges share that doubt.", "The remaining notes are on the crystal's structure and ground state.", "In r²SCAN the crystal came out without moments, but a metal with much Ho can have a lower state with weak 5d moments, as the element has. Its formation energy, and any height above the hull, would then be slightly too high."]}, "run_times": {"this_property": ["Our DFT code, r²SCAN single point with Bader charges (24 atoms, 6×6×6 k-mesh): 38 s on 16 vCPUs (AMD EPYC)."]}}